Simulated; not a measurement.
{"formula": "Sc2FeIrGa4", "space_group": "Amm2", "property": "plasma frequency and Fermi velocity", "method": {"name": "r²SCAN", "program": "The DFT code and BoltzTraP2 26.3.1", "known_error": "In our tests on 28 metals, its plasma frequencies missed the measured ones by 13% in the median and were mostly too high, most of all in the magnets Fe and FeSn, at 1.7 and 2.6 times the measured."}, "notes": ["BoltzTraP2 interpolated the bands from 380 irreducible k-points. The sums over the Fermi surface are at 300 K, without spin–orbit coupling. The plasma frequency is Drude's, unscreened. All electrons are taken to have one mean free path λ, which isn't calculated. Correlations that make electrons heavier are left out.", "These are the figures of the magnetic order that is given, and can change much with that order.", "The remaining notes are on the crystal's structure and ground state.", "r²SCAN puts the magnetic metals Cr, Fe and Co too low in energy beside many of their compounds, so one that has been made can seem unstable, most of all where that element is among its competing phases.", "r²SCAN can give a metal moments that are too large, or that the real one lacks, and can choose the wrong order."], "values": {"plasma_frequency_eV": 2.98, "rms_fermi_velocity_1e5_m_per_s": 3.26, "resistivity_times_mean_free_path_1e-16_ohm_m2": 19.8, "lowest_plasma_frequency_eV": 1.73, "highest_plasma_frequency_eV": 3.67, "resistivity_times_mean_free_path_along_best_axis_1e-16_ohm_m2": 13.1, "resistivity_times_mean_free_path_along_worst_axis_1e-16_ohm_m2": 52.8}, "structure": {"cell": {"a": 6.449, "b": 4.126, "c": 9.852}, "sites": [["Sc", "2a", 0, 0, 0], ["Sc", "2b", 0.5, 0, 0.1636], ["Fe", "2a", 0, 0, 0.2898], ["Ir", "2b", 0.5, 0, 0.8783], ["Ga", "4c", 0.1957, 0, 0.7128], ["Ga", "4c", 0.2968, 0, 0.4536]], "relaxed_in": "r²SCAN", "starting_structure": "a calculated one from the Open Quantum Materials Database"}, "ground_state": {"method": "r²SCAN", "program": "dft", "energy_above_hull_meV_per_atom": 104, "magnetic_order": "antiferromagnetic"}, "notes_on_the_results": {"notes": ["The plasma frequency is 3.67 eV along b, 3.20 along c and 1.73 along a, with a root mean square of 2.98. On their own k-mesh, these sums have 0.52 states per eV and atom at the Fermi level.", "The resistivity times λ is 13.1 × 10⁻¹⁶ Ω m² along b, 17.8 along c and 52.8 along a, with a harmonic mean of 19.8."]}, "run_times": {"this_property": ["r²SCAN single point with band energies, 5 runs (16 atoms, 384 k-points, spin-polarised): from 1.7 min (bands at 176 k-points) to 3.8 min (bands at 320 k-points) on 16 vCPUs, summing to 13 min.", "BoltzTraP2, band interpolation and Boltzmann transport, 3 runs (16 atoms, 18 bands): from 9 s (380 irreducible k-points) to 18 s (176 irreducible k-points) on 4 vCPUs (Intel Xeon), summing to 43 s.", "Together these used 3.5 vCPU-hours."]}}